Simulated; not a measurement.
{"formula": "MgCoRh2N", "space_group": "P4/mmm", "property": "plasma frequency and Fermi velocity", "method": {"name": "r²SCAN", "program": "The DFT code and BoltzTraP2 26.3.1", "known_error": "In our tests on 28 metals, its plasma frequencies missed the measured ones by 13% in the median and were mostly too high, most of all in the magnets Fe and FeSn, at 1.7 and 2.6 times the measured."}, "notes": ["BoltzTraP2 interpolated the bands from 288 irreducible k-points. The sums over the Fermi surface are at 300 K, without spin–orbit coupling, averaged over magnetic domains. The plasma frequency is Drude's, unscreened. All electrons are taken to have one mean free path λ, which isn't calculated. Correlations that make electrons heavier are left out.", "These are the figures of the magnetic order that is given, and can change much with that order.", "The remaining notes are on the crystal's structure and ground state.", "r²SCAN can give a metal moments that are too large, or that the real one lacks, and can choose the wrong order."], "caution": "The crystal's structure or ground state is in some doubt; see the notes after the results.", "values": {"plasma_frequency_eV": 3.05, "rms_fermi_velocity_1e5_m_per_s": 2.77, "resistivity_times_mean_free_path_1e-16_ohm_m2": 16.8, "lowest_plasma_frequency_eV": 2.26, "highest_plasma_frequency_eV": 3.38, "resistivity_times_mean_free_path_along_best_axis_1e-16_ohm_m2": 13.7, "resistivity_times_mean_free_path_along_worst_axis_1e-16_ohm_m2": 30.5}, "structure": {"cell": {"a": 4.089, "c": 3.721}, "sites": [["Mg", "1a", 0, 0, 0], ["Co", "1c", 0.5, 0.5, 0], ["Rh", "2e", 0, 0.5, 0.5], ["N", "1d", 0.5, 0.5, 0.5]], "relaxed_in": "r²SCAN", "starting_structure": "a calculated one from the Alexandria database"}, "ground_state": {"method": "r²SCAN", "program": "dft", "energy_above_hull_meV_per_atom": 144, "magnetic_order": "antiferromagnetic", "kind_of_order_is_decided_in_this_method": false}, "notes_on_the_results": {"notes": ["The plasma frequency is 3.38 eV in the ab plane and 2.26 along c, with a root mean square of 3.05. On their own k-mesh, these sums have 0.58 states per eV and atom at the Fermi level.", "The resistivity times λ is 13.7 × 10⁻¹⁶ Ω m² in the ab plane and 30.5 along c, with a harmonic mean of 16.8.", "The remaining notes are on the crystal's structure and ground state.", "The magnetic order is undecided, since the lowest states are too close to rank with confidence.", "In its magnetic order, a distortion strains the crystal by up to 0.3%, which is averaged out in the structure that is given."]}, "run_times": {"this_property": ["r²SCAN single point with band energies, 3 runs (10 atoms, 800 k-points, spin-polarised): from 29 s (bands at 288 k-points) to 37 s (bands at 320 k-points) on 16 vCPUs (Intel Xeon), summing to 1.7 min.", "BoltzTraP2, band interpolation and Boltzmann transport, 2 runs (10 atoms, 14 bands): 5 s (115 irreducible k-points) and 5 s (288 irreducible k-points) on 4 vCPUs (AMD EPYC).", "Together these used 28 vCPU-minutes."]}}